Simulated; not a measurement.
{"formula": "Ba2Bi4Sb", "space_group": "I4/mmm", "property": "plasma frequency and Fermi velocity", "method": {"name": "r²SCAN+rVV10", "program": "The DFT code and BoltzTraP2 26.3.1", "known_error": "In our tests on 28 metals, its plasma frequencies missed the measured ones by 13% in the median and were mostly too high, most of all in the magnets Fe and FeSn, at 1.7 and 2.6 times the measured."}, "notes": ["BoltzTraP2 interpolated the bands from 219 irreducible k-points. The sums over the Fermi surface are at 300 K, without spin–orbit coupling. The plasma frequency is Drude's, unscreened. All electrons are taken to have one mean free path λ, which isn't calculated. Correlations that make electrons heavier are left out."], "structure": {"cell": {"a": 6.864, "c": 10.808}, "sites": [["Ba", "4c", 0, 0.5, 0], ["Bi", "8f", 0.25, 0.25, 0.25], ["Sb", "2a", 0, 0, 0]], "relaxed_in": "r²SCAN+rVV10", "starting_structure": "a calculated one from the Alexandria database"}, "values": {"plasma_frequency_eV": 5.13, "rms_fermi_velocity_1e5_m_per_s": 7.91, "resistivity_times_mean_free_path_1e-16_ohm_m2": 15.9, "lowest_plasma_frequency_eV": 4.18, "highest_plasma_frequency_eV": 5.54, "resistivity_times_mean_free_path_along_best_axis_1e-16_ohm_m2": 13.7, "resistivity_times_mean_free_path_along_worst_axis_1e-16_ohm_m2": 23.2}, "ground_state": {"method": "r²SCAN+rVV10", "program": "dft", "energy_above_hull_meV_per_atom": 140, "magnetic_order": "none"}, "notes_on_the_results": {"notes": ["The plasma frequency is 5.54 eV in the ab plane and 4.18 along c, with a root mean square of 5.13. On their own k-mesh, these sums have 0.59 states per eV and atom at the Fermi level.", "The resistivity times λ is 13.7 × 10⁻¹⁶ Ω m² in the ab plane and 23.2 along c, with a harmonic mean of 15.9."]}, "run_times": {"this_property": ["r²SCAN+rVV10 single point with band energies (7 atoms, 200 k-points, bands at 40 k-points): 18 s on 4 vCPUs (AMD EPYC).", "r²SCAN+rVV10 single point with band energies, 4 runs (7 atoms, 200 k-points): from 8 s (bands at 84 k-points) to 28 s (bands at 320 k-points) on 16 vCPUs (AMD EPYC), summing to 76 s.", "BoltzTraP2, band interpolation and Boltzmann transport, 3 runs (7 atoms, 6 bands): from 11 s (40 irreducible k-points) to 14 s (84 irreducible k-points) on 4 vCPUs (AMD EPYC), summing to 36 s.", "Together these used 24 vCPU-minutes."]}}